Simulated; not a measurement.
{"title": "On fluorinated anatase TiO₂(101), with 10.3 F per nm², SiCl₂(CH₃)₂ hands one Cl to one Ti atom, and leaves with one of the surface's halogen atoms", "sort": "barrier of a ligand exchange", "process": "A model of a step in thermal atomic layer etching. Materials and reagents are varied systematically, so this pair needn't be a known or workable etch.", "equation": "F* + SiCl₂(CH₃)₂ → Cl* + SiFCl(CH₃)₂", "notation": "A star marks what is bound to the surface. Each gas is the one written molecule, though some would condense or form dimers, as those of Al and Ga do strongly.", "surface": "fluorinated anatase TiO₂(101), with 10.3 F per nm². The reacting atom is one of the top Ti atoms, chosen for its bonds to F. It starts with 4 O and 2 F as neighbours, of which 1 F is terminal. Only paths that hand the ligand to that atom were searched.", "series": [{"series": "On fluorides and fluorinated surfaces, SiCl₂(CH₃)₂ hands one Cl to a metal atom, and leaves with one of the surface's halogen atoms", "what_changes": "the surface", "here": "fluorinated anatase TiO₂(101), with 10.3 F per nm²"}, {"series": "On fluorinated anatase TiO₂(101), with 10.3 F per nm², a reagent hands one Cl to one Ti atom, and leaves with one of the surface's halogen atoms", "what_changes": "the reagent", "here": "SiCl₂(CH₃)₂"}, {"series": "On fluorinated anatase TiO₂(101), with 10.3 F per nm², a compound of Si hands one Cl to one Ti atom, and leaves with one of the surface's halogen atoms", "what_changes": "the ligands that stay", "here": "SiCl₂(CH₃)₂"}], "method": {"slab": "The slab was cut from the bulk crystal, with 4 corrugated layers, of which the lowest is held. Some of the top layer's O were each exchanged for two F, at places that were sought with the learned potential PET-MAD and ranked in r²SCAN+rVV10. Its back has the same ending, which is held too. For this record DFT relaxed all but the 42 held atoms of the slab's 156 (Ti₄₈O₈₄F₂₄), in a periodic cell of 11.33 by 10.25 Å at 90° (1.16 nm²) that is 32.5 Å high.", "dft": "Plane-wave PAW DFT, with a cutoff of 570 eV (around which the plane waves fade out), a 2×2 mesh of k-points shifted from Γ by 0.5 and 0.5 of a step, Gaussian smearing of 0.02 eV and a dipole correction. Each gas is one molecule in a box, at the same cutoff. Structures were converged on r²SCAN+rVV10's own forces, to 0.03 eV/Å unless a doubt says otherwise, by our optimiser, in which a learned potential only chooses the next point. Each energy is then a single point with a search for lower electronic states, magnetic ones included. The values in HSE06-D3(BJ), rev-vdW-DF2 and RPBE are such single points on r²SCAN+rVV10's structures, and not those methods' own minima or saddles. RPBE has no dispersion term, so can put a state that dispersion binds, as it does a large adsorbed molecule, far too high.", "search": "Paths were searched with the potential PET-MAD (PET-MAD-S 1.6, learned from r²SCAN without spin), with D3(BJ) added. From 30 choices of reacting atoms it relaxed 260 poses with the bonds half made, tried to climb from 38 of them to saddles, and drove the bonds from 20 other starts, and found 36 paths, repeats included. The choices were of these sorts: Si goes to a terminal F of the same Ti atom; Si goes to a bridging F of the same Ti atom; Si goes to a terminal F that isn't bonded to that Ti atom; Si goes to a bridging F that isn't bonded to that Ti atom. 6 of the lowest paths were then tried in DFT. The record gives one that runs downhill from the gas if there is one, and otherwise the lowest, preferring those without side reactions. Each saddle has a negative curvature in DFT, and was followed down on both sides. A lower path, or another reaction altogether, may exist. Any barrier between the gas and the path's start wasn't searched for in DFT. Where a path's products lie above its saddle, it was ranked mostly by their energy in the potential. The potential also searched for deeper bound states, from about 30 starts in which the ligand had already passed. By the potential, none was deep enough for its rise to the products to exceed the path's largest.", "zero_point_terms": "They are harmonic, from the vibrations of 18 atoms at and around the reacting bonds, with all the others held.", "warnings": "The optimiser's points go through the program's interface for dynamics, which can warn of a trajectory's energy whenever the search jumps to an unrelated structure. A real change of electronic state at a given structure shows against its single point, and is then listed as a doubt."}, "known_errors": ["This sort missed our check against the temperatures at which chlorosilanes begin to exchange Cl for F on fluoride powders, which tests only an order. Over 14 cases, the path's highest point over the free reagent in r²SCAN+rVV10 put 16 of 22 like pairs (73%) in the measured order, where the mark was 75% and chance gives 50%. No other reagent or sort of surface was tested. Si(CH₃)₄, which doesn't react, lay above SiCl₄ on 5 of the 5 fluorides that have both values, where the mark was 5 of 6. No single step's measured barrier was found.", "A search with twice the effort and another seed led DFT to a highest saddle or a product over 0.1 eV lower in 8 of 28 repeated cases (by up to 1.19 eV), and to another sort of outcome in 3. On bare oxides alone, it found a lower one in 4 of 7. A finer k-mesh changed 14 cases' energies by 0.003 eV on average (0.4% of their mean size), and by at most 0.01.", "Molecules and crystals passed our check of the changes between like cases, against measured or tabulated enthalpies, which include the vibrations that these energies lack. r²SCAN+rVV10's mean errors, with their shares of the enthalpies' mean size, were 0.17 eV (5%) for 19 sublimations of halides, 0.10 eV (9%) for 13 gaseous dimers and adducts, 0.31 eV (33%) for 9 gas reactions that each exchange two to four F for Cl (half of it from InF₃ alone) and 0.33 eV (35%) for 4 reactions that form gaseous acetylacetonates. In the first two groups its values mostly lie above the enthalpies. On r²SCAN+rVV10's structures the four shares were 4, 8, 50 and 52% in HSE06-D3(BJ); 11, 10, 39 and 46% in rev-vdW-DF2; 43, 42, 41 and 53% in RPBE; 4, 5, 35 and 24% in ωB97M-V.", "Energies are electronic ones, extrapolated to no smearing, with no zero-point, thermal or entropy terms and no spin–orbit coupling. They hold for this slab and coverage, and the slab's size wasn't varied for this case."], "doubts": ["Some of these results are doubtful; see the notes after them."], "reacting_bonds": {"site_and_mechanism": "Si goes to a terminal F of the same Ti atom", "bonds_to_form": ["Cl159–Ti144", "Si157–F156"], "bonds_to_break": ["Si157–Cl159"], "bonds_free_to_break_or_stay": ["F156–Ti144"]}, "outcome": "One saddle was found on the path.", "values": [{"quantity": "barrier", "definition": "The energy of the saddle less that of the adsorbed complex. The path itself starts 0.05 eV above the latter, and no barrier between those two was calculated.", "eV": {"r²SCAN+rVV10": 1.27, "HSE06-D3(BJ)": 1.4, "rev-vdW-DF2": 1.26, "RPBE": 1.77}, "agreement": "The slab's 3 methods with dispersion span 0.14 eV, or 11% of r²SCAN+rVV10's value.", "zero_point_term_to_add_eV": {"r²SCAN+rVV10": 0.0}}, {"quantity": "saddle's energy from the gas", "definition": "The energy of the saddle less that of the reactants apart. It's negative where the saddle lies below the gas's level.", "eV": {"r²SCAN+rVV10": 0.9, "HSE06-D3(BJ)": 0.92, "rev-vdW-DF2": 0.96, "RPBE": 2.0}, "agreement": "The slab's 3 methods with dispersion agree on the sign, and span 0.06 eV, or 7% of r²SCAN+rVV10's value. RPBE, without dispersion, has the same sign as r²SCAN+rVV10.", "zero_point_term_to_add_eV": {"r²SCAN+rVV10": 0.02}}, {"quantity": "reverse barrier", "definition": "The energy of the saddle less that of the path's end.", "eV": {"r²SCAN+rVV10": 0.77, "HSE06-D3(BJ)": 0.81, "rev-vdW-DF2": 0.69, "RPBE": 0.6}, "agreement": "The slab's 3 methods with dispersion span 0.12 eV, or 16% of r²SCAN+rVV10's value.", "zero_point_term_to_add_eV": {"r²SCAN+rVV10": -0.01}}, {"quantity": "largest rise", "definition": "Each method's own largest rise from one state to a later one, between the reactants and the products, among the states that it calculated. In r²SCAN+rVV10 it's from the adsorbed complex to the saddle.", "eV": {"r²SCAN+rVV10": 1.27, "HSE06-D3(BJ)": 1.4, "rev-vdW-DF2": 1.26, "RPBE": 2.0}, "agreement": "The slab's 3 methods with dispersion span 0.14 eV, or 11% of r²SCAN+rVV10's value.", "zero_point_term_to_add_eV": {"r²SCAN+rVV10": 0.0}}, {"quantity": "adsorption energy", "definition": "The energy of the adsorbed complex less that of the reactants apart. It's negative where the gas binds, before it reacts. Only places near the reacting sites were searched.", "eV": {"r²SCAN+rVV10": -0.37, "HSE06-D3(BJ)": -0.48, "rev-vdW-DF2": -0.3, "RPBE": 0.24}, "agreement": "The slab's 3 methods with dispersion agree on the sign, and span 0.18 eV, or 49% of r²SCAN+rVV10's value. RPBE, without dispersion, has the opposite sign to r²SCAN+rVV10.", "zero_point_term_to_add_eV": {"r²SCAN+rVV10": 0.02}}, {"quantity": "reaction energy", "definition": "The energy of the products apart less that of the reactants apart. It's negative where the step releases energy. The surface after was relaxed from this path's end, and may not be in its lowest form.", "eV": {"r²SCAN+rVV10": -0.26, "HSE06-D3(BJ)": -0.28, "rev-vdW-DF2": -0.24, "RPBE": -0.1}, "agreement": "The slab's 3 methods with dispersion agree on the sign, and span 0.04 eV, or 15% of r²SCAN+rVV10's value. RPBE, without dispersion, has the same sign as r²SCAN+rVV10.", "zero_point_term_to_add_eV": {"r²SCAN+rVV10": 0.0}}, {"quantity": "reaction energy before anything leaves", "definition": "The energy of the path's end less that of the reactants apart.", "eV": {"r²SCAN+rVV10": 0.12, "HSE06-D3(BJ)": 0.11, "rev-vdW-DF2": 0.28, "RPBE": 1.41}, "agreement": "The slab's 3 methods with dispersion agree on the sign, and span 0.17 eV, or 142% of r²SCAN+rVV10's value. RPBE, without dispersion, has the same sign as r²SCAN+rVV10.", "zero_point_term_to_add_eV": {"r²SCAN+rVV10": 0.03}}, {"quantity": "desorption energy of what leaves", "definition": "The energy of the products apart less that of the path's end. It includes the surface's relaxation afterwards, and no barrier to it was searched for.", "eV": {"r²SCAN+rVV10": -0.38, "HSE06-D3(BJ)": -0.39, "rev-vdW-DF2": -0.52, "RPBE": -1.5}, "agreement": "The slab's 3 methods with dispersion agree on the sign, and span 0.14 eV, or 37% of r²SCAN+rVV10's value. RPBE, without dispersion, has the same sign as r²SCAN+rVV10.", "zero_point_term_to_add_eV": {"r²SCAN+rVV10": -0.03}}], "rate_constants": {"about": "log₁₀ of rates in s⁻¹ over one saddle at one site, by harmonic transition-state theory. Each takes its method's energies, and r²SCAN+rVV10's quantum vibrations of the atoms that the zero-point terms cover, with those under 50 cm⁻¹ raised to that. The spread is that of the methods with dispersion. It isn't the whole error, since tunnelling, other paths, anharmonic motion and the other atoms' entropy are left out. None is given where a barrier is too low for the theory, or from a molecule that the method binds by under 3kT. They haven't been checked against measurements, and aren't rates of growth or etching.", "tables": [{"of": "From the gas over the saddle. It's for a free site and an ideal gas at 1 Torr, and holds while adsorbed molecules mostly desorb again. None is given where they would mostly fill the site.", "rates": [{"celsius": 150, "log10_per_second": {"r²SCAN+rVV10": -11.2, "HSE06-D3(BJ)": -11.5, "rev-vdW-DF2": -12.0, "RPBE": -24.4}, "spread_in_decades": 0.8}, {"celsius": 250, "log10_per_second": {"r²SCAN+rVV10": -9.0, "HSE06-D3(BJ)": -9.2, "rev-vdW-DF2": -9.7, "RPBE": -19.7}, "spread_in_decades": 0.7}, {"celsius": 350, "log10_per_second": {"r²SCAN+rVV10": -7.5, "HSE06-D3(BJ)": -7.7, "rev-vdW-DF2": -8.0, "RPBE": -16.4}, "spread_in_decades": 0.5}]}, {"of": "From the adsorbed complex over the saddle. The molecule can desorb instead, so this doesn't rank gases by how readily they react.", "rates": [{"celsius": 150, "log10_per_second": {"r²SCAN+rVV10": -3.3, "HSE06-D3(BJ)": -4.8, "rev-vdW-DF2": -3.2, "RPBE": null}, "spread_in_decades": 1.6}, {"celsius": 250, "log10_per_second": {"r²SCAN+rVV10": -0.4, "HSE06-D3(BJ)": -1.7, "rev-vdW-DF2": -0.4, "RPBE": null}, "spread_in_decades": 1.3}, {"celsius": 350, "log10_per_second": {"r²SCAN+rVV10": 1.5, "HSE06-D3(BJ)": 0.5, "rev-vdW-DF2": 1.6, "RPBE": null}, "spread_in_decades": 1.1}]}]}, "states": {"about": "All of these are r²SCAN+rVV10's, unless a key names another method. An atom's number is its place in the cell, and a bonded neighbour is any atom within about 1.3 times the sum of the covalent radii, which at a saddle can be a mere contact. Energies count from the surface before the step, with any arriving gas far away. An imaginary wavenumber is from DFT's curvature along a direction that the optimiser's model gave, so its size is a lower limit. A slab's gap and edges are those of the whole thin slab at its k-points, surface states and underside included, so they aren't the material's own. Those points omit Γ, so they can overstate even the slab's gap, and serve only to compare states. Where a molecule has no bound empty level, its LUMO is a state of its box. The dipole is the whole cell's, and is positive where its positive end is on top.", "in_order": [{"state": "the surface before the step", "is": "a minimum", "lengths_Å": {"F156–Ti144": 1.75}, "bonded_neighbours_Å": {"Ti144": "F156 1.75, F150 1.99, O138 1.93, O137 1.93, O131 1.97, O118 2.07", "F156": "Ti144 1.75"}, "bader_charges_e": {"Ti144": 2.42, "F156": -0.57}, "gap_eV": {"r²SCAN+rVV10": 2.98, "HSE06-D3(BJ)": 4.13}, "band_edges_from_the_vacuum_eV": {"r²SCAN+rVV10": {"highest_filled": -9.61, "lowest_empty": -6.63}, "HSE06-D3(BJ)": {"highest_filled": -10.48, "lowest_empty": -6.35}}, "dipole_e_Å": -0.02}, {"state": "the arriving gas", "is": "a molecule of SiC₂H₆Cl₂", "lengths_Å": {"Si157–Cl159": 2.06}, "bonded_neighbours_Å": {"Si157": "C160 1.85, C164 1.85, Cl158 2.06, Cl159 2.06", "Cl159": "Si157 2.06"}, "bader_charges_e": {"Si157": 2.97, "Cl159": -0.79}, "homo_lumo_gap_eV": {"r²SCAN+rVV10": 7.34, "HSE06-D3(BJ)": 7.61}}, {"state": "the adsorbed complex", "is": "a minimum off the path, the lowest that was found with the gas whole, which may lie at another site", "energy_eV": -0.37, "lengths_Å": {"Si157–Cl159": 2.06, "H162–F150": 2.54, "Cl158–F150": 3.22}, "bonded_neighbours_Å": {"F150": "Ti124 1.98, Ti144 1.98", "Si157": "C164 1.84, C160 1.85, Cl159 2.06, Cl158 2.07", "Cl158": "Si157 2.07", "Cl159": "Si157 2.06", "H162": "C160 1.09"}, "bader_charges_e": {"F150": -0.71, "Si157": 2.96, "Cl158": -0.78, "Cl159": -0.79, "H162": 0.02, "sum over the atoms from the gas": 0.04}, "gap_eV": {"r²SCAN+rVV10": 1.05, "HSE06-D3(BJ)": 1.94}, "dipole_e_Å": -0.1}, {"state": "the path's start", "is": "a minimum", "energy_eV": -0.32, "lengths_Å": {"Cl159–Ti144": 4.07, "Si157–F156": 3.39, "Si157–Cl159": 2.07, "F156–Ti144": 1.75}}, {"state": "the saddle", "is": "a saddle", "energy_eV": 0.9, "lengths_Å": {"Cl159–Ti144": 2.52, "Si157–F156": 1.95, "Si157–Cl159": 2.36, "F156–Ti144": 1.95}, "angles_deg": {"Si157–Cl159–Ti144": 92, "F156–Ti144–Cl159": 68, "Cl159–Si157–F156": 72, "Ti144–F156–Si157": 128}, "imaginary_wavenumber_per_cm": 130, "bonded_neighbours_Å": {"Ti144": "O137 1.86, O138 2.03, O131 2.05, O118 2.15, F156 1.95, F150 1.97, Cl159 2.52", "F156": "Ti144 1.95, Si157 1.95", "Si157": "C164 1.84, C160 1.86, F156 1.95, Cl158 2.08, Cl159 2.36", "Cl159": "Si157 2.36, Ti144 2.52"}, "bader_charges_e": {"Ti144": 2.38, "F156": -0.78, "Si157": 2.95, "Cl159": -0.61}, "gap_eV": {"r²SCAN+rVV10": 1.63, "HSE06-D3(BJ)": 2.54}, "dipole_e_Å": 0.48}, {"state": "the path's end", "is": "a minimum", "energy_eV": 0.12, "lengths_Å": {"Cl159–Ti144": 2.3, "Si157–F156": 1.65, "Si157–Cl159": 3.32, "F156–Ti144": 2.42}, "bonded_neighbours_Å": {"Ti144": "O137 1.95, O118 1.95, O138 1.98, O131 2.06, F150 2.06, F156 2.42, Cl159 2.30", "F156": "Si157 1.65, Ti144 2.42", "Si157": "F156 1.65, C160 1.84, C164 1.84, Cl158 2.04", "Cl159": "Ti144 2.30"}, "bader_charges_e": {"Ti144": 2.33, "F156": -0.88, "Si157": 3.05, "Cl159": -0.5}, "gap_eV": {"r²SCAN+rVV10": 1.98, "HSE06-D3(BJ)": 2.92}, "dipole_e_Å": 0.49}, {"state": "the surface after the step", "is": "a minimum", "lengths_Å": {"Cl159–Ti144": 2.19}, "bonded_neighbours_Å": {"Ti144": "O138 1.93, O137 1.93, O131 1.96, O118 2.08, F150 1.99, Cl159 2.19", "Cl159": "Ti144 2.19"}, "bader_charges_e": {"Ti144": 2.32, "Cl159": -0.45}, "gap_eV": {"r²SCAN+rVV10": 2.68, "HSE06-D3(BJ)": 3.65}, "band_edges_from_the_vacuum_eV": {"r²SCAN+rVV10": {"highest_filled": -9.23, "lowest_empty": -6.55}, "HSE06-D3(BJ)": {"highest_filled": -9.9, "lowest_empty": -6.26}}, "dipole_e_Å": 0.04}, {"state": "the leaving gas", "is": "a molecule of SiC₂H₆ClF", "lengths_Å": {"Si157–F156": 1.6}, "bonded_neighbours_Å": {"F156": "Si157 1.60", "Si157": "F156 1.60, C164 1.84, C160 1.84, Cl158 2.06"}, "bader_charges_e": {"F156": -0.87, "Si157": 3.08}, "homo_lumo_gap_eV": {"r²SCAN+rVV10": 7.41, "HSE06-D3(BJ)": 7.7}}]}, "structures": {"about": "Positions in Å of the reacting groups and the atoms that hold them, with the vacuum along +z. The minima and saddles are r²SCAN+rVV10's. The slab is periodic in its plane, so two bonded atoms may be printed a cell apart.", "the path's start": "O118 7.56 7.32 17.61; O131 7.54 4.39 18.50; O137 9.43 5.88 19.09; O138 5.65 5.89 19.00; Ti144 7.54 6.17 19.32; F150 7.49 8.07 19.90; F156 7.44 5.72 21.01; Si157 8.86 6.60 23.97; Cl158 9.40 4.70 23.39; Cl159 9.42 7.92 22.48; C160 9.80 7.05 25.49; H161 9.57 8.07 25.78; H162 9.55 6.38 26.31; H163 10.88 6.98 25.30; C164 7.02 6.67 24.17; H165 6.51 6.36 23.25; H166 6.71 6.00 24.97; H167 6.71 7.69 24.42", "the saddle": "O118 7.62 7.31 17.66; O131 7.57 4.43 18.49; O137 9.42 5.88 19.08; O138 5.69 5.92 19.04; Ti144 7.64 6.21 19.51; F150 7.17 8.09 19.87; F156 7.13 4.99 20.94; Si157 7.69 5.04 22.81; Cl158 7.74 2.96 22.60; Cl159 8.69 6.86 21.71; C160 9.00 5.23 24.12; H161 9.04 6.26 24.49; H162 8.76 4.56 24.95; H163 9.99 4.97 23.74; C164 6.03 5.63 23.36; H165 5.23 5.09 22.85; H166 5.94 5.46 24.43; H167 5.90 6.69 23.17", "the path's end": "O118 7.67 7.32 17.69; O131 7.57 4.45 18.50; O137 9.48 5.86 18.97; O138 5.71 5.89 19.15; Ti144 7.63 6.33 19.36; F150 6.82 8.19 19.73; F156 7.29 4.66 21.09; Si157 7.43 4.36 22.70; Cl158 6.59 2.51 22.92; Cl159 8.60 7.13 21.28; C160 9.21 4.23 23.13; H161 9.73 5.19 23.05; H162 9.31 3.86 24.16; H163 9.70 3.51 22.47; C164 6.38 5.60 23.57; H165 5.39 5.63 23.12; H166 6.27 5.31 24.62; H167 6.82 6.60 23.53"}, "notes_on_the_results": {"doubts": ["The products apart lie below the path's end, so the surface or the molecule has rearranged, and the desorption energy is no plain binding energy."]}, "run_times": ["search for a molecule's low forms with the learned potential OrbMol-v2, 2 runs (11 atoms): 19 s each on 8 vCPUs (AMD EPYC).", "search for the step's paths with the learned potential PET-MAD and D3(BJ) (167 atoms): 9,015 s on 16 vCPUs (AMD EPYC).", "r²SCAN+rVV10 relaxation, with the learned potential PET-MAD choosing the steps, 8 runs (156 to 167 atoms): 172 to 492 s each on 16 vCPUs (AMD EPYC).", "r²SCAN+rVV10 single point, with a search for lower electronic states, 11 runs (156 to 167 atoms): 361 to 881 s each on 16 vCPUs (AMD EPYC, Intel Xeon).", "r²SCAN+rVV10 relaxation of a molecule in the DFT code, with the learned potential PET-MAD choosing the steps, 3 runs (11 atoms): 19 to 24 s each on 8 vCPUs (AMD EPYC).", "r²SCAN+rVV10 single point of a molecule in the DFT code, with a search for lower electronic states, 5 runs (11 atoms): 28 to 40 s each on 8 vCPUs (AMD EPYC).", "r²SCAN+rVV10 search for saddles and their ends in the DFT code, with the learned potential PET-MAD choosing the steps (167 atoms): 4,445 s on 16 vCPUs (AMD EPYC).", "rev-vdW-DF2 single point of a molecule in the DFT code, with a search for lower electronic states, 4 runs (11 atoms): 24 to 32 s each on 8 vCPUs (AMD EPYC).", "RPBE single point of a molecule in the DFT code, with a search for lower electronic states, 4 runs (11 atoms): 14 to 37 s each on 8 vCPUs (AMD EPYC, Intel Xeon).", "HSE06-D3(BJ) single point of a molecule in the DFT code, with a search for lower electronic states, 4 runs (11 atoms): 30 to 34 s each on 8 vCPUs (AMD EPYC).", "rev-vdW-DF2 single point, with a search for lower electronic states, 3 runs (156 atoms): 165 to 301 s each on 16 vCPUs (AMD EPYC, Intel Xeon).", "RPBE single point, with a search for lower electronic states, 3 runs (156 atoms): 154 to 280 s each on 16 vCPUs (AMD EPYC, Intel Xeon).", "HSE06-D3(BJ) single point, with a search for lower electronic states, 3 runs (156 atoms): 40 to 48 s each on one H200.", "rev-vdW-DF2 single points on 4 structures in the DFT code, with a search for lower electronic states (167 atoms): 7,438 s on 16 vCPUs (Intel Xeon).", "RPBE single points on 4 structures in the DFT code, with a search for lower electronic states (167 atoms): 2,560 s on 16 vCPUs (Intel Xeon).", "HSE06-D3(BJ) single points on 4 structures in the DFT code, with a search for lower electronic states (167 atoms): 8,091 s on 32 vCPUs (Intel Xeon).", "r²SCAN+rVV10 force constants by finite differences in the DFT code, 5 runs (156 to 167 atoms): 1,076 to 9,724 s each on 16 vCPUs (AMD EPYC, Intel Xeon).", "r²SCAN+rVV10 force constants by finite differences in the DFT code, 2 runs (11 atoms): 260 to 276 s each on 8 vCPUs (AMD EPYC).", "search for bound states with the learned potential PET-MAD and D3(BJ) (167 atoms): 575 s on 16 vCPUs (AMD EPYC).", "ωB97M-V single point, with a search for lower electronic states, 2 runs (156 atoms): 125 to 149 s each on one H200.", "search for low forms with the learned potential PET-MAD and D3(BJ) (156 atoms): 1,284 s on 16 vCPUs (AMD EPYC).", "r²SCAN+rVV10 relaxation of a molecule in the DFT code, with the learned potential OrbMol-v2 choosing the steps, 2 runs (11 atoms): 19 to 20 s each on 16 vCPUs (AMD EPYC).", "a run of the DFT code that needed more memory, 2 runs (11 atoms): 52 to 53 s each on 8 vCPUs (AMD EPYC).", "ωB97M-V single point of a molecule in the DFT code, with a search for lower electronic states, 2 runs (11 atoms): 19 to 21 s each on one H200."]}